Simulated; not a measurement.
{"material": "BiTeI (Te–Bi–I from the bottom) on BiTeI (I–Bi–Te from the bottom), antiparallel", "series": ["One layer on BiTeI (I–Bi–Te from the bottom), antiparallel, on a common lattice: the upper layer changes", "BiTeI (Te–Bi–I from the bottom) on one layer, antiparallel, on a common lattice: the lower layer changes", "Bilayers of one compound, octahedral (T), in which one layer is the mirror image of the other: the compound changes"], "method": "Plane-wave PAW DFT in VASP, with static nuclei and a dipole correction, for a free-standing stack. It's relaxed in r²SCAN+rVV10 at 380 eV and 9×9 k-points, and again in each of rev-vdW-DF2, optB86b-vdW and LDA, on that method's own lattice. The lattice is the lone layer's. HSE06-D3(BJ) gives single points on the r²SCAN+rVV10 structures, at 350 eV and 6×6 k-points. Levels are generalised Kohn–Sham ones, on the mesh and the lines of symmetry, or for HSE06 on its mesh and at the main method's edges and valleys. Spin–orbit coupling is left out unless it's named, and starts with spin were tried in r²SCAN+rVV10. Each layer's type of structure is assumed, and it may never have been made in that form. The whole upper layer is shifted along the cell's long diagonal, and at each shift only its mean place in the plane is held. Each stacking keeps its symmetry, which in the hollows is threefold. Barriers and stresses are read from a Fourier series through those energies and slopes. Real bilayers switch by moving their walls, so the barrier gives no coercive field. The FFT grids are set by hand, so that compared runs share them, and VASP warns wherever one is under its accurate size.", "definitions": "In the eclipsed stacking the facing anions lie over each other, and the hollow ones are a third and two thirds of the cell's long diagonal from it. A stacking's letters are its planes' sites from the bottom, with capitals for the anions and a space between layers. Two layers are parallel if the sites run the same way from the first plane of each to its second. The binding energy is against the layers alone on the same lattice, per area of one interface, and a spacing is between the facing planes of atoms. The potential's step is the electrostatic potential in the vacuum above less that below, and so is positive where the dipole points up. An electron's vacuum level is that much higher below than above. The polarisation is the dipole per area, which is ε₀ times the step. The moved electrons are those that cross the middle of a gap as the layers are put together.", "known_errors": ["Against measurements, r²SCAN+rVV10's mean absolute error, as a share of their mean, is 16% for the steps of BN's and four dichalcogenides' parallel stacks of 2 to 6 layers (chiefly Wang et al., arXiv:2108.07659, and Cao et al., arXiv:2407.20303; 14 values, mostly too low; 18% in changes between like cases, with 13 of 16 the right way; mark met); 2.8% for a BN bilayer's steps up to 1.7 GPa (arXiv:2609.30491; 5 values, mostly too high; 13% in changes between like cases, with 10 of 10 the right way; mark met); 6% for the splittings at K between the layers of WSe₂ (2 values; 36% in changes between like cases, with 1 of 1 the right way; mark met); 7% for bilayers' shear modes (10 values, mostly too low; 29% in changes between like cases, with 4 of 4 the right way; mark met); 6% for their breathing modes (7 values, mostly too low; 48% in changes between like cases, with 5 of 5 the right way; mark met); 51% for a shear wall's width in WS₂ (Weston et al., arXiv:1911.12664, who don't define it; 1 value, too high; mark missed); 0.3% for hexagonal layers' lattice constants, against their bulk crystals' (11 values, mostly too high; 2.2% in changes between like cases, with 53 of 53 the right way; mark met); 1.6% for the distances between layers' middles, against their bulk crystals' (13 values, mostly too high; 3.4% in changes between like cases, with 67 of 67 the right way; mark met). The marks are our own, and were set beforehand.", "Barriers and binding energies weren't checked against measurements. In an early sample of these bilayers, the bridge's energy differs from the RPA's by 6% (40 cases, and 30% at worst) in r²SCAN+rVV10, and by 77% (40 cases, mostly above, and 124% at worst) in HSE06-D3(BJ). Neither the RPA nor HSE06-D3(BJ) has its own spacings, on which that energy depends steeply.", "The LDA has no long-range dispersion. Its binding energies in an early sample of bilayers differ from r²SCAN+rVV10's by 34% (144 cases, mostly below, and 50% at worst).", "In an early sample, Quantum ESPRESSO differs from VASP by 7% (47 cases, mostly below, and at worst −9.9 against +1.9 mV) in the step, and 11% (56 cases, mostly below, and 18% at worst) in the bridge's energy. Each such percentage is the sum of the differences' sizes over the sum of the values'. A later case can differ by more than the sample's worst.", "A Janus layer's own step differs between the codes through Quantum ESPRESSO's potentials, which were made for PBE. In one MoSSe layer its step is 11% under VASP's with PseudoDojo's and 5% over with SG15's, while harder potentials move VASP's by under 2%.", "Band edges and gaps weren't checked against measurements. These methods' gaps, HSE06's included, are usually under a free layer's quasiparticle gap.", "That coupling would move an edge on those atoms by tenths of an eV, and usually narrow the gap."], "layers_from_the_bottom": [{"layer": "BiTeI (I–Bi–Te from the bottom)", "structure": "octahedral (T)", "r²SCAN+rVV10": {"own_lattice_constant_A": 4.352, "strain_percent": 0.0, "size_of_its_own_step_V": 0.38}}, {"layer": "BiTeI (Te–Bi–I from the bottom)", "structure": "octahedral (T)", "r²SCAN+rVV10": {"own_lattice_constant_A": 4.352, "strain_percent": 0.0, "size_of_its_own_step_V": 0.38}}], "symmetry": "The two hollow stackings are each other's mirror images, with the same energy and opposite dipoles. So only the first is listed, and the bridge and the eclipsed stacking have no vertical dipole.", "lattice_constant_A": {"r²SCAN+rVV10": 4.352, "rev-vdW-DF2": 4.354, "optB86b-vdW": 4.341, "LDA": 4.281}, "binding_energy_in_the_lower_hollow_meV_per_A2": {"r²SCAN+rVV10": 15.42, "LDA": 14.22}, "stackings": {"first hollow": {"sites": "AcB CaB", "spacing_A": {"r²SCAN+rVV10": 3.216, "rev-vdW-DF2": 3.052, "optB86b-vdW": 3.048, "LDA": 2.869}, "potential's_step_mV": {"r²SCAN+rVV10": -37.6, "rev-vdW-DF2": -50.4, "optB86b-vdW": -49.9, "LDA": -62.2, "HSE06-D3(BJ)": -37.0}, "upward_force_left_on_the_upper_layer_eV_per_A_per_cell": {"HSE06-D3(BJ)": -0.166}, "electrons_moved_up_1e12_per_cm2": {"r²SCAN+rVV10": [1.29]}, "rise_of_the_mean_potential_at_the_atoms_between_the_layers_mV": {"r²SCAN+rVV10": -37.4, "rev-vdW-DF2": -47.3, "optB86b-vdW": -47.4, "LDA": -57.4, "HSE06": -37.4}, "shear_mode_of_rigid_layers_per_cm": {"r²SCAN+rVV10": 12.7, "optB86b-vdW": 14.1, "LDA": 16.2}, "breathing_mode_of_rigid_layers_per_cm": {"r²SCAN+rVV10": 21.3, "rev-vdW-DF2": 22.6, "optB86b-vdW": 22.7, "LDA": 26.3}, "gap_eV": {"r²SCAN+rVV10": 1.437, "rev-vdW-DF2": 1.103, "optB86b-vdW": 1.135, "LDA": 0.988, "HSE06": 1.671}, "valence_and_conduction_edges_against_the_vacuum_above_eV": {"r²SCAN+rVV10": [-5.8, -4.363], "rev-vdW-DF2": [-5.705, -4.602], "optB86b-vdW": [-5.651, -4.516], "LDA": [-5.526, -4.538], "HSE06": [-6.009, -4.338]}, "their_places": {"r²SCAN+rVV10": ["Γ, with 50% and 50% on the layers from the bottom", "Γ, with 58% and 42% on the layers from the bottom"], "HSE06": ["Γ, with 50% and 50% on the layers from the bottom", "Γ, with 57% and 43% on the layers from the bottom"]}}, "bridge": {"sites": "midway between the hollows", "energy_over_the_first_hollow_meV_per_cell": {"r²SCAN+rVV10": 25.47, "LDA": 36.59, "HSE06-D3(BJ)": 45.47}, "spacing_A": {"r²SCAN+rVV10": 3.377, "LDA": 3.052}, "upward_force_left_on_the_upper_layer_eV_per_A_per_cell": {"HSE06-D3(BJ)": -0.152}}, "eclipsed": {"sites": "AcB BcA", "energy_over_the_first_hollow_meV_per_cell": {"r²SCAN+rVV10": 112.84, "LDA": 138.04, "HSE06-D3(BJ)": 206.81}, "spacing_A": {"r²SCAN+rVV10": 4.116, "rev-vdW-DF2": 3.994, "optB86b-vdW": 3.984, "LDA": 3.865}, "upward_force_left_on_the_upper_layer_eV_per_A_per_cell": {"HSE06-D3(BJ)": -0.1}}}, "sliding_between_the_hollows": {"change_in_the_step_from_the_first_to_the_second_mV": {"r²SCAN+rVV10": 75.2, "rev-vdW-DF2": 100.8, "optB86b-vdW": 99.8, "LDA": 124.3, "HSE06-D3(BJ)": 74.0}, "half_the_change_in_polarisation_pC_per_m": {"r²SCAN+rVV10": 0.333, "rev-vdW-DF2": 0.446, "optB86b-vdW": 0.442, "LDA": 0.55, "HSE06-D3(BJ)": 0.328}, "methods_agree_on_that_change's_sign": "yes", "barrier_from_the_lower_hollow_meV_per_cell": {"r²SCAN+rVV10": 25.47, "LDA": 36.59}, "barrier_from_the_lower_hollow_meV_per_A2": {"r²SCAN+rVV10": 1.552, "LDA": 2.305}, "largest_shear_stress_out_of_the_lower_hollow_MPa": {"r²SCAN+rVV10": 316.0, "LDA": 486.0}}, "lone_wall_between_opposite_domains": {"model": "These are worked out from each method's sliding curve and the layer's stiffness, by the continuum Frenkel–Kontorova model of two flat sheets that share the strain, and not from a cell with a wall in it. A shear wall runs along the slip, and a tensile one across it. The width is the slip over its steepest gradient.", "layer's_C11_and_C12_N_per_m": {"r²SCAN+rVV10": [31.5, 8.8], "rev-vdW-DF2": [28.5, 8.0], "optB86b-vdW": [28.8, 8.2], "LDA": [29.6, 8.6]}, "shear_wall's_energy_eV_per_nm": {"r²SCAN+rVV10": 0.561, "optB86b-vdW": 0.587, "LDA": 0.654}, "shear_wall's_width_nm": {"r²SCAN+rVV10": 2.68, "optB86b-vdW": 2.32, "LDA": 2.08}, "tensile_wall's_energy_eV_per_nm": {"r²SCAN+rVV10": 0.936, "optB86b-vdW": 0.982, "LDA": 1.099}, "tensile_wall's_width_nm": {"r²SCAN+rVV10": 4.47, "optB86b-vdW": 3.88, "LDA": 3.5}}, "r²SCAN+rVV10_along_the_long_diagonal": {"shift_from_the_eclipsed_stacking_A": [0.0, 1.256, 2.513, 3.141, 3.769], "energy_meV_per_cell": [112.84, 75.76, 0.0, 14.9, 25.47], "spacing_A": [4.116, 3.762, 3.216, 3.312, 3.377], "potential's_step_mV": [0.0, -4.4, -37.6, -22.8, 0.0]}, "r²SCAN+rVV10_structure_in_the_first_hollow": {"cell_A": [[3.7691, -2.1761, 0.0], [3.7691, 2.1761, 0.0], [0.0, 0.0, 25.0]], "fractional_positions": {"I": "0.6667 0.6667 0.2837; 0.0000 0.0000 0.7163", "Bi": "0.3333 0.3333 0.3669; 0.6667 0.6667 0.6331", "Te": "0.0000 0.0000 0.4357; 0.3333 0.3333 0.5643"}}, "run_times": ["r²SCAN+rVV10 relaxation in VASP, 7 runs (3 to 6 atoms): 69 to 395 s each on 8 vCPUs (AMD EPYC).", "r²SCAN+rVV10 relaxation in VASP, 4 runs (6 atoms): 237 to 369 s each on 16 vCPUs (AMD EPYC, Intel Xeon).", "r²SCAN+rVV10 single point and bands in VASP (6 atoms): 205 s on 16 vCPUs (Intel Xeon).", "r²SCAN+rVV10 single points in VASP (6 atoms): 569 s on 8 vCPUs (AMD EPYC).", "rev-vdW-DF2 relaxation in VASP, 9 runs (3 to 6 atoms): 40 to 461 s each on 8 vCPUs (AMD EPYC, Intel Xeon).", "rev-vdW-DF2 single point and bands in VASP (6 atoms): 143 s on 8 vCPUs (AMD EPYC).", "rev-vdW-DF2 single point and bands with spin–orbit coupling in VASP (6 atoms): 826 s on 16 vCPUs (AMD EPYC).", "rev-vdW-DF2 single points in VASP (6 atoms): 252 s on 8 vCPUs (AMD EPYC).", "optB86b-vdW relaxation in VASP, 9 runs (3 to 6 atoms): 72 to 384 s each on 8 vCPUs (AMD EPYC, Intel Xeon).", "optB86b-vdW single point and bands in VASP (6 atoms): 149 s on 8 vCPUs (AMD EPYC).", "optB86b-vdW single points in VASP (6 atoms): 714 s on 8 vCPUs (AMD EPYC).", "LDA relaxation in VASP, 9 runs (3 to 6 atoms): 19 to 431 s each on 8 vCPUs (AMD EPYC, Intel Xeon).", "LDA single point and bands in VASP (6 atoms): 110 s on 8 vCPUs (AMD EPYC).", "LDA single points in VASP (6 atoms): 178 s on 8 vCPUs (AMD EPYC).", "HSE06-D3(BJ) single point in VASP, 3 runs (6 atoms): 210 to 403 s each on 32 vCPUs (AMD EPYC).", "r²SCAN+rVV10 single points with spin in VASP (6 atoms): 403 s on 8 vCPUs (AMD EPYC).", "r²SCAN+rVV10 single points of the layers, together and alone, in VASP (6 atoms): 286 s on 8 vCPUs (AMD EPYC)."]}